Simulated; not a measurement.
{"formula": "Gd3Ga5O12", "space_group": "Ia-3d", "property": "relaxed structure and ground state", "method": {"name": "r²SCAN+D4", "program": "dft", "in_general": "The crystal is relaxed with density functional theory in a plane-wave PAW code, using r²SCAN+D4, with spin. That is r²SCAN, a meta-GGA functional, with the D4 correction for dispersion forces. DFT starts from a learned potential's guess (PET-MAD or PET-OMat) where that lies near the starting structure, and from the starting structure too where the guess goes far. A few collinear magnetic orders are tried wherever a moment survives, and the relaxation keeps the starting symmetry unless such an order lowers it. All this is at 0 K, for perfectly ordered crystals, without zero-point energy, spin–orbit coupling or a Hubbard U. D4 adds an attraction between pairs of atoms, whose strength goes by their elements, their numbers of neighbours and their estimated charges, and a term for triples. For many elements the pairs' strength can change abruptly with the number of neighbours, which put steps of up to 40 meV per atom in the energies of their measured crystals as we scaled the cells. Such steps turned up with Be, Na, Mg, K, Ca, Cr, Mn, Fe, Co, Ni, Rb, Sr, Tc, Ru, Pd, In, Sn, Cs, Ba, Eu, Re, Os, Tl and Pb, though seldom with some of them. Smaller ones, of up to about 7 meV per atom, also turned up with some of the other elements, most often Mo and W."}, "values": {"volume_Å3_per_atom": 11.75, "density_g_per_cm3": 7.15, "formation_energy_eV_per_atom": -2.824, "band_gap_eV": 4.1, "least_direct_gap_eV": 4.1, "magnetic_order": "antiferromagnetic", "net_spin_moment_μB_per_formula_unit": 0.0, "largest_atomic_spin_moment_μB": 6.88}, "structure": {"cell": {"a": 12.343}, "sites": [["Gd", "24c", 0.125, 0, 0.25], ["Ga", "16a", 0, 0, 0], ["Ga", "24d", 0.375, 0, 0.25], ["O", "96h", 0.0288, 0.0542, 0.6492]], "relaxed_in": "r²SCAN+D4", "starting_structure": "a measured one from the Crystallography Open Database", "before_relaxation": {"space_group": "Ia-3d", "cell": {"a": 12.383}, "sites": [["Gd", "24c", 0.125, 0, 0.25], ["Ga", "16a", 0, 0, 0], ["Ga", "24d", 0.375, 0, 0.25], ["O", "96h", 0.0289, 0.0542, 0.6494]]}}, "measured": ["Measured at an unlisted temperature: a = 12.383 Å (Sawada, Journal of Solid State Chemistry, 1997; COD 9013458). The relaxed volume is 1.0% smaller. In the measured cell, the relaxed fractional coordinates put every atom within 0.01 Å of its measured place."], "notes_on_the_results": {"notes": ["Relaxed Gd₃Ga₅O₁₂: space group Ia-3d, 80 atoms in the primitive cell, 11.75 Å³ per atom, 7.15 g/cm³", "Neighbours: Gd has 8 O (4 at 2.37 and 4 at 2.46 Å). Ga1 has 6 O at 1.99 Å [GaO₆ octahedron, angles 85 to 95°]. Ga2 has 4 O at 1.85 Å [GaO₄ tetrahedron, angles 100 to 114°]. O has 2 Ga at 1.85 and 1.99 Å (128° apart) and 2 Gd at 2.37 and 2.46 Å. The shortest Gd–Ga distance is 3.09 Å, Ga–Ga 3.45 Å and Gd–Gd 3.78 Å.", "Formation energy: −2.824 eV per atom, from ferromagnetic hcp Gd (space group P6_3/mmc), α-Ga (space group Cmce) and O₂ molecules.", "Magnetism: undecided, since the lowest states are too close to rank with confidence. One has a net moment of 7.0 μB per formula unit, and the results here are for another, which is antiferromagnetic, with no net moment. Spins are opposed in 2/3 of the Gd–Gd pairs at 3.78 Å. The moments within atomic spheres, whose radii are about 0.4 of each atom's shortest bond and so grow with it, are Gd ±6.88 μB.", "This is the lowest state found from 23 collinear starts. On the structure relaxed from parallel spins, rougher runs with fewer k-points give the states these energies in meV per Gd, by the share of Gd–Gd pairs that are opposed: 2/3 at 3.78 Å, half at 5.77 Å and 5/6 at 6.17 Å, −0.6; this order (2/3 at 3.78 Å, 1/3 at 5.77 Å and 2/3 at 6.17 Å), −0.6; 2/3 at 3.78 Å, 1/3 at 5.77 Å and all at 6.17 Å, −0.6; 2/3 at 3.78 Å, 2/3 at 5.77 Å and none at 6.17 Å, −0.6; parallel, 0. With the full k-points, and relaxed only where that promised a gain, this state lies 0.6 meV per Gd below parallel spins. Relaxing this order promised next to no gain, so its structure is the one to which the parallel start relaxed. The gap depends on the order: in r²SCAN+D4 and on the same k-points, the other state, with a net moment of 7.0 μB per formula unit, has a gap that is 0.07 eV narrower. In the rougher runs, an opposed order at −0.6 meV per Gd has a gap in r²SCAN+D4 that is 0.14 eV wider than parallel spins'. The list leaves out further states, from −0.6 up.", "Band gap (r²SCAN+D4): 4.10 eV, direct, at Γ."]}, "run_times": {"this_calculation": ["The learned potential PET-OMat, first guess at the structure, which DFT may not use (80 atoms): 6 s on 4 vCPUs (AMD EPYC).", "r²SCAN+D4 single point, 29 runs (spin-polarised): from 31 s (80 atoms, 2×2×2 k-mesh, light settings) to 10 min (80 atoms, 4×4×4 k-mesh) on 16 vCPUs, summing to 61 min.", "r²SCAN+D4 relaxation (80 atoms, 3×3×3 k-mesh, spin-polarised, 5 steps): 5.2 min on 16 vCPUs (Intel Xeon).", "r²SCAN+D4 single point with band energies, 2 runs (80 atoms, 4×4×4 k-mesh, spin-polarised): 6.7 min (bands at 9 k-points) and 8.1 min (bands at 14 k-points) on 16 vCPUs (AMD EPYC).", "Together these used 22 vCPU-hours."]}}